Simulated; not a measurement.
{"formula": "YZn4", "space_group": "I4/mmm", "property": "Bader charges", "method": {"name": "r²SCAN, with Bader's analysis of the density", "program": "our DFT code", "known_error": "In our tests on over 100 crystals, our DFT code's and VASP's mean charges of an element differed by 0.01 e in the median, and by about 0.3 e at most, in perchlorates, where our DFT code's match a calculation with all the electrons."}, "notes": ["A Bader charge is not an oxidation state: in a salt it's usually smaller, and in an alloy it also counts how the atoms share the space.", "Our own script averages the atoms' charges, and gives any maximum of the density on a bond between two like atoms of a non-metal or metalloid to those atoms.", "Electrons between the atoms, as in an electride, count as an atom's unless the density has a maximum there."], "caution": "The crystal's structure or ground state is in some doubt; see the notes after the results.", "values": {"mean_charges_e": {"Y": 1.56, "Zn": -0.39}, "mean_basin_volumes_Å3": {"Y": 15.8, "Zn": 17.5}}, "structure": {"cell": {"a": 6.144, "c": 4.549}, "sites": [["Y", "2a", 0, 0, 0], ["Zn", "8j", 0.1959, 0.5, 0]], "relaxed_in": "r²SCAN", "starting_structure": "a calculated one from the Alexandria database"}, "ground_state": {"method": "r²SCAN", "program": "our DFT code", "energy_above_hull_meV_per_atom": 91, "magnetic_order": "none"}, "notes_on_the_results": {"notes": ["The remaining notes are on the crystal's structure and ground state.", "Another structure of this formula, one built by analogy with a form of LaZn₄, in space group I4/mmm too but with its atoms arranged differently, lies 81 meV per atom below the crystal."]}, "run_times": {"this_property": ["Our DFT code, r²SCAN single point with Bader charges (5 atoms, 11×11×11 k-mesh): 20 s on 4 vCPUs (Intel Xeon)."]}}